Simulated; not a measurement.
{"series": "La on Zr's site in different crystals", "what_changes": "the host, in order of its band gap", "about": "These values are gathered from the members' own records, and the series may have further members that aren't given here. A pair of members is compared in the methods that have both. The methods disagree on it if two put it in opposite orders, each by more than any stated margin, and it's otherwise too close to tell if one is within that margin. Signs are counted likewise. A percentage is null where the mean size is within the margin. Agreement between methods doesn't show that they're right.", "quantities": [{"quantity": "the donor level, at which it stops being positive, in eV below the conduction-band bottom", "methods_and_checks": ["Each member is one guest atom in a supercell at one k-point, corrected for the cell's size, and usually by a larger cell in r²SCAN, which in narrow gaps has four. With VASP its structures were searched for in PBEsol and relaxed in r²SCAN, with rVV10 where that is named. The hybrids HSE06 and DD-RSH-CAM, in our DFT code, start mainly from those and from each other's, and r²SCAN's levels are set against HSE06's band edges, so the three aren't independent. Spin–orbit coupling is left out. Where an element has several sites, members may be on different ones. A value that isn't settled is left out, and the members' own records have further doubts. On 104 measured levels r²SCAN was 14% of the gap off on average, which passed our mark. It missed on 3d metals on a site and in Ge. On 105 measured levels HSE06 was 13% of the gap off on average, which passed our mark. It missed on 3d metals on a site, on interstitials and in Ge. On 98 measured levels DD-RSH-CAM was 16% of the gap off on average, which passed our mark. It missed on 3d metals on a site, on interstitials, in Ge, on single acceptors, on interstitial hydrogen and on 3d metals. The tests of the method as it's run here weren't blind: the calculation, and our rules for which values count, were refined after results on those cases had been seen, though nothing was fitted to them. In earlier blind tests against measurement, all three passed our mark on hydrogen and missed it on single donors, and r²SCAN passed it on 3d metals and missed it on single acceptors. A level in the gap is never negative, so the tally of signs says nothing here."], "members": [{"member": "ZrO2 (P2_1/c)", "note": "It is (+1/−1) in each method.", "r²SCAN": 4.24, "HSE06": 4.23, "DD-RSH-CAM": 4.6}, {"member": "HfZrO4 (Cmmm)", "note": "It is (+1/−1) in HSE06 and DD-RSH-CAM. It rests on a trapped carrier's orbital in r²SCAN.", "r²SCAN": 4.81, "HSE06": 4.72, "DD-RSH-CAM": 5.16}, {"member": "HfZrO4 (P-1)", "note": "It is (+1/−1) in HSE06 and DD-RSH-CAM. It isn't settled in r²SCAN.", "HSE06": 4.44, "DD-RSH-CAM": 4.82}, {"member": "ZrO2 (Pca2_1)", "note": "It is (+1/−1) in HSE06 and DD-RSH-CAM. It rests on a trapped carrier's orbital in r²SCAN.", "r²SCAN": 4.64, "HSE06": 4.55, "DD-RSH-CAM": 4.84}, {"member": "HfZrO4 (P2_1)", "note": "It is (+1/−1) in HSE06 and DD-RSH-CAM. It isn't settled in r²SCAN. It was also given starting structures that our other runs suggested, which other members may have lacked.", "HSE06": 4.89, "DD-RSH-CAM": 5.17}, {"member": "ZrO2 (P4_2/nmc)", "note": "It is (+1/−1) in each method.", "r²SCAN": 4.37, "HSE06": 4.23, "DD-RSH-CAM": 4.52}, {"member": "ZrSiO4 (I4_1/amd)", "note": "It is (+1/−1) in HSE06 and DD-RSH-CAM. None is counted, though there may be one, in r²SCAN.", "HSE06": 5.98, "DD-RSH-CAM": 6.54}], "agreement": {"margin": 0.05, "all methods": {"on_each_member's_sign": {"agree": 7, "disagree": 0}, "on_each_pair's_order": {"agree": 18, "disagree": 1, "too_close_to_tell": 2}}, "DD-RSH-CAM against HSE06": {"on_each_member's_sign": {"agree": 7, "disagree": 0}, "on_each_pair's_order": {"agree": 18, "disagree": 0, "too_close_to_tell": 3}, "mean_difference": 0.373, "mean_absolute_difference_as_percent_of_the_mean_size": 7.9, "mean_absolute_difference_in_changes_between_members_as_percent_of_their_mean_size": 18.0}, "r²SCAN against HSE06": {"on_each_member's_sign": {"agree": 4, "disagree": 0}, "on_each_pair's_order": {"agree": 5, "disagree": 0, "too_close_to_tell": 1}, "mean_difference": 0.0825, "mean_absolute_difference_as_percent_of_the_mean_size": 1.9, "mean_absolute_difference_in_changes_between_members_as_percent_of_their_mean_size": 21.8}}}, {"quantity": "the acceptor level, at which it turns negative, in eV above the valence-band top", "methods_and_checks": ["Each member is one guest atom in a supercell at one k-point, corrected for the cell's size, and usually by a larger cell in r²SCAN, which in narrow gaps has four. With VASP its structures were searched for in PBEsol and relaxed in r²SCAN, with rVV10 where that is named. The hybrids HSE06 and DD-RSH-CAM, in our DFT code, start mainly from those and from each other's, and r²SCAN's levels are set against HSE06's band edges, so the three aren't independent. Spin–orbit coupling is left out. Where an element has several sites, members may be on different ones. A value that isn't settled is left out, and the members' own records have further doubts. On 104 measured levels r²SCAN was 14% of the gap off on average, which passed our mark. It missed on 3d metals on a site and in Ge. On 105 measured levels HSE06 was 13% of the gap off on average, which passed our mark. It missed on 3d metals on a site, on interstitials and in Ge. On 98 measured levels DD-RSH-CAM was 16% of the gap off on average, which passed our mark. It missed on 3d metals on a site, on interstitials, in Ge, on single acceptors, on interstitial hydrogen and on 3d metals. The tests of the method as it's run here weren't blind: the calculation, and our rules for which values count, were refined after results on those cases had been seen, though nothing was fitted to them. In earlier blind tests against measurement, all three passed our mark on hydrogen and missed it on single donors, and r²SCAN passed it on 3d metals and missed it on single acceptors. A level in the gap is never negative, so the tally of signs says nothing here."], "members": [{"member": "ZrO2 (P2_1/c)", "note": "It is (+1/−1) in each method.", "r²SCAN": 0.97, "HSE06": 1.06, "DD-RSH-CAM": 1.73}, {"member": "HfZrO4 (Cmmm)", "note": "It is (+1/−1) in HSE06 and DD-RSH-CAM. It rests on a trapped carrier's orbital in r²SCAN.", "r²SCAN": 0.57, "HSE06": 0.64, "DD-RSH-CAM": 1.36}, {"member": "HfZrO4 (P-1)", "note": "It is (+1/−1) in HSE06 and DD-RSH-CAM. It rests on a trapped carrier's orbital in r²SCAN.", "r²SCAN": 1.0, "HSE06": 1.01, "DD-RSH-CAM": 1.71}, {"member": "ZrO2 (Pca2_1)", "note": "It is (+1/−1) in HSE06 and DD-RSH-CAM. It rests on a trapped carrier's orbital in r²SCAN.", "r²SCAN": 0.88, "HSE06": 0.98, "DD-RSH-CAM": 1.64}, {"member": "HfZrO4 (P2_1)", "note": "It is (+1/−1) in HSE06 and DD-RSH-CAM. It rests on a trapped carrier's orbital in r²SCAN. It was also given starting structures that our other runs suggested, which other members may have lacked.", "r²SCAN": 0.89, "HSE06": 0.84, "DD-RSH-CAM": 1.55}, {"member": "ZrO2 (P4_2/nmc)", "note": "It is (+1/−1) in each method.", "r²SCAN": 1.34, "HSE06": 1.48, "DD-RSH-CAM": 2.12}, {"member": "ZrSiO4 (I4_1/amd)", "note": "It is (+1/−1) in HSE06 and DD-RSH-CAM. It rests on a trapped carrier's orbital in r²SCAN.", "r²SCAN": 0.79, "HSE06": 0.48, "DD-RSH-CAM": 1.46}], "agreement": {"margin": 0.05, "all methods": {"on_each_member's_sign": {"agree": 7, "disagree": 0}, "on_each_pair's_order": {"agree": 17, "disagree": 1, "too_close_to_tell": 3}}, "HSE06 against r²SCAN": {"on_each_member's_sign": {"agree": 7, "disagree": 0}, "on_each_pair's_order": {"agree": 17, "disagree": 1, "too_close_to_tell": 3}, "mean_difference": 0.00714, "mean_absolute_difference_as_percent_of_the_mean_size": 12.0, "mean_absolute_difference_in_changes_between_members_as_percent_of_their_mean_size": 61.3}, "DD-RSH-CAM against r²SCAN": {"on_each_member's_sign": {"agree": 7, "disagree": 0}, "on_each_pair's_order": {"agree": 19, "disagree": 0, "too_close_to_tell": 2}, "mean_difference": 0.733, "mean_absolute_difference_as_percent_of_the_mean_size": 79.7, "mean_absolute_difference_in_changes_between_members_as_percent_of_their_mean_size": 23.4}}}, {"quantity": "formation energy from the elements at 0 K, with the Fermi level in mid-gap, in eV", "methods_and_checks": ["The guest comes from its element at 0 K, and any atom that it replaces returns to its own, so no compound limits their chemical potentials. The Fermi level is in the middle of HSE06's gap, and each method has its own lowest charge there. The elements have r²SCAN's structures and magnetic orders in each method, but for weak moments and moves worth under 0.05 eV, and any change that r²SCAN found in a larger supercell is added in each. Unless it's noted otherwise, the r²SCAN and rev-vdW-DF2 values are VASP's, shifted by our DFT code's difference from it on single points in r²SCAN. The HSE06 value comes from the same code and supercells as its levels, with no dispersion forces. The rev-vdW-DF2 value comes from single points in VASP on r²SCAN's structures and spins, at each charge within 0.5 eV of the lowest in r²SCAN. HSE06's and rev-vdW-DF2's formation energies haven't been checked against measurements."], "members": [{"member": "ZrO2 (P2_1/c)", "note": "HSE06's value rests on elemental La and Zr, and a hybrid is poorly suited to a metal with partly filled d bands.", "r²SCAN": 2.24, "HSE06": 2.13, "rev-vdW-DF2": 2.0}, {"member": "HfZrO4 (Cmmm)", "note": "HSE06's value rests on elemental La and Zr, and a hybrid is poorly suited to a metal with partly filled d bands.", "r²SCAN": 2.02, "HSE06": 1.98, "rev-vdW-DF2": 1.88}, {"member": "HfZrO4 (P-1)", "note": "HSE06's value rests on elemental La and Zr, and a hybrid is poorly suited to a metal with partly filled d bands.", "r²SCAN": 2.27, "HSE06": 2.22, "rev-vdW-DF2": 2.1}, {"member": "ZrO2 (Pca2_1)", "note": "HSE06's value rests on elemental La and Zr, and a hybrid is poorly suited to a metal with partly filled d bands.", "r²SCAN": 1.74, "HSE06": 1.65, "rev-vdW-DF2": 1.5}, {"member": "HfZrO4 (P2_1)", "note": "HSE06's value rests on elemental La and Zr, and a hybrid is poorly suited to a metal with partly filled d bands. It was also given starting structures that our other runs suggested, which other members may have lacked.", "r²SCAN": 1.71, "HSE06": 1.7, "rev-vdW-DF2": 1.55}, {"member": "ZrO2 (P4_2/nmc)", "note": "HSE06's value rests on elemental La and Zr, and a hybrid is poorly suited to a metal with partly filled d bands.", "r²SCAN": 1.72, "HSE06": 1.6, "rev-vdW-DF2": 1.47}, {"member": "ZrSiO4 (I4_1/amd)", "note": "HSE06's value rests on elemental La and Zr, and a hybrid is poorly suited to a metal with partly filled d bands.", "r²SCAN": 1.88, "HSE06": 1.66, "rev-vdW-DF2": 1.85}], "agreement": {"margin": 0.1, "all methods": {"on_each_member's_sign": {"agree": 7, "disagree": 0}, "on_each_pair's_order": {"agree": 13, "disagree": 0, "too_close_to_tell": 8}}, "HSE06 against r²SCAN": {"on_each_member's_sign": {"agree": 7, "disagree": 0}, "on_each_pair's_order": {"agree": 14, "disagree": 0, "too_close_to_tell": 7}, "mean_difference": -0.0914, "mean_absolute_difference_as_percent_of_the_mean_size": 4.7, "mean_absolute_difference_in_changes_between_members_as_percent_of_their_mean_size": 28.3}, "rev-vdW-DF2 against r²SCAN": {"on_each_member's_sign": {"agree": 7, "disagree": 0}, "on_each_pair's_order": {"agree": 16, "disagree": 0, "too_close_to_tell": 5}, "mean_difference": -0.176, "mean_absolute_difference_as_percent_of_the_mean_size": 9.1, "mean_absolute_difference_in_changes_between_members_as_percent_of_their_mean_size": 31.3}}}]}